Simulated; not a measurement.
{"material": "ZnO with Y on 8.33% of the cation sites and compensating vacancies on 4.17% of the cation sites, stress-free", "wanted": "its permittivity, stiffness and piezoelectric constants", "series": ["ZnO with 4 X on cation sites and 2 cation vacancies, in a cell of 48 formula units, stress-free: the element X changes", "ZnO with 2n Y on cation sites and n cation vacancies, in a cell of 48 formula units, stress-free: the number n changes"], "method": "Plane-wave PAW DFT in our DFT code, at 0 K, in a neutral periodic cell of 48 formula units, Zn42Y4O48, with a smooth cutoff centred at 570 eV (510 in HSE06). Structures were searched with the learned potential PET-MAD, and relaxed on the forces of r²SCAN+rVV10. The cations are in one fixed quasi-random arrangement. Vacancies and guest anions are on the lowest sites that a search of the stress-free phase found. The cell's a and c are relaxed, and it keeps its hexagonal shape. Values in r²SCAN, PBEsol, LDA and HSE06 are each relaxed again in that functional, on its own lattice. Gaps are between the last filled and the first empty level on four k-points that include Γ, after a search for lower electronic states. Optical permittivities and Born charges are by perturbation theory, on k-points that our DFT code refines. The ions' harmonic response, the stiffness and the Berry phases are by finite differences on a shifted 2×2×2 k-mesh, and in HSE06 on those four points.", "definitions": "Permittivities are relative and at fixed strain, stiffnesses are at fixed field, and piezoelectric constants are the proper ones. All are those of one domain, with no part from moving walls, hopping defects or a change of phase. Axis 3 is c, from a cation to the anion that it bonds along c, and the tensors are averaged about it. d33f = e33/C33 and e31f = e31 − e33·C13/C33 are a clamped film's, kt² = e33²/(e33² + ε₀·ε33·C33), and the sound speed is the longitudinal one at open circuit. The effective polar frequency is that at which one vibration with all the Born charges' strength would give the ions' part of the permittivity. The shifts are means along axis 3, for a field or a strain along it, and linearity is tested only there. Coordinations are Hoppe's effective ones.", "known_errors": ["Mean errors of r²SCAN+rVV10 against measurements at room temperature, with marks that were set beforehand: undoped wurtzites' stiffness, 5% on 15 values (mark 10%); undoped wurtzites' piezoelectric constants, 17% on 6 values (mark 20%); undoped wurtzites' static permittivity, 8% on 5 values (mark 15%); d33 in wurtzite alloys other than AlScN, 57% on 4 values (mark 30%), which misses; their gain in d33, 37% on 6 changes with doping (mark 50%); wurtzites' optical permittivity, 12% on 11 values (mark 10%) and 37% on 5 changes with doping (mark 50%), which misses.", "For ZnO and its alloys alone, the sizes were off by these amounts: static permittivity +12 to +18% (2 values); constants e +9 to +43% (3 values); constants d +71 to +122% (2 values); stiffness −19 to +14% (5 values); optical permittivity +13 to +20% (7 values).", "Most alloys' measured values are films' or resonators', and laboratories differ by up to about half, so that error may not all be the method's. Strained films, GaN's piezoelectric constants and hosts other than AlN, GaN and ZnO weren't checked against measurements.", "Against denser k-meshes, in three alloys, the semilocal permittivities, stiffnesses and e33 moved by 0.2% at most, and the shears' e by under 2%.", "In 8 polar cells VASP, along our DFT code's patterns of shifts, differed on average by 12.6% in the ions' part of ε33, 1.2% in e33 and 0.3% in C33.", "In 12 nitride alloys, the standard deviation between two or three quasi-random arrangements was 0 to 8% in e33, 1 to 12% in d33f and 0 to 5% in ε33."], "doubts": ["Some of these results are doubtful; see the notes after them."], "phases": {"wurtzite": {"static_permittivity_33": {"r²SCAN+rVV10": 12.28, "r²SCAN": 12.51, "PBEsol": 13.14, "LDA": 12.04, "HSE06": 12.95}, "static_permittivity_11": {"r²SCAN+rVV10": 13.0, "r²SCAN": 10.65, "PBEsol": 11.5, "LDA": 11.53, "HSE06": 9.89}, "optical_permittivity_33": {"r²SCAN+rVV10": 4.3, "r²SCAN": 4.24, "PBEsol": 4.93, "LDA": 4.81, "HSE06": 3.74}, "optical_permittivity_11": {"r²SCAN+rVV10": 4.24, "r²SCAN": 4.18, "PBEsol": 4.86, "LDA": 4.74, "HSE06": 3.69}, "e33_C_per_m2": {"r²SCAN": 0.95, "PBEsol": 1.03, "LDA": 1.13, "HSE06": 0.06}, "e31_C_per_m2": {"r²SCAN": -0.79, "PBEsol": -0.78, "LDA": -0.86, "HSE06": -0.95}, "e15_C_per_m2": {"r²SCAN": -0.61, "PBEsol": -0.6, "LDA": -0.66, "HSE06": -0.58}, "d33_pm_per_V": {"r²SCAN": 12.5, "PBEsol": 13.5, "LDA": 14.0, "HSE06": 6.2}, "d31_pm_per_V": {"r²SCAN": -7.4, "PBEsol": -7.7, "LDA": -8.6, "HSE06": -5.4}, "d15_pm_per_V": {"r²SCAN": -17.7, "PBEsol": -18.1, "LDA": -19.2, "HSE06": -15.5}, "d33f_pm_per_V": {"r²SCAN": 5.12, "PBEsol": 5.67, "LDA": 5.8, "HSE06": 0.4}, "e31f_C_per_m2": {"r²SCAN": -1.27, "PBEsol": -1.3, "LDA": -1.4, "HSE06": -0.98}, "thickness_coupling_kt2_percent": {"r²SCAN": 4.2, "PBEsol": 4.8, "LDA": 5.8, "HSE06": 0.0}, "C33_GPa": {"r²SCAN": 185, "PBEsol": 182, "LDA": 195, "HSE06": 152}, "C11_GPa": {"r²SCAN": 165, "PBEsol": 162, "LDA": 155, "HSE06": 173}, "C12_GPa": {"r²SCAN": 101, "PBEsol": 99, "LDA": 99, "HSE06": 97}, "C13_GPa": {"r²SCAN": 93, "PBEsol": 92, "LDA": 94, "HSE06": 82}, "C44_GPa": {"r²SCAN": 35, "PBEsol": 33, "LDA": 34, "HSE06": 38}, "sound_speed_along_c_km_per_s": {"r²SCAN": 5.89, "PBEsol": 5.84, "LDA": 5.96, "HSE06": 5.24}, "gap_eV": {"r²SCAN+rVV10": 1.4, "r²SCAN": 1.43, "PBEsol": 0.91, "LDA": 1.0, "HSE06": 2.62}, "lattice_constants_A": {"r²SCAN+rVV10": [3.232, 5.233], "r²SCAN": [3.247, 5.249], "PBEsol": [3.24, 5.244], "LDA": [3.197, 5.184], "HSE06": [3.263, 5.265]}, "no_value": {"r²SCAN+rVV10": "It's unstable against some strain, so nothing that rests on its stiffness is given."}, "what_explains_them_in_r²SCAN+rVV10": {"c_over_a": 1.619, "mean_u": 0.3765, "least_and_most_buckling_of_a_column_A": [0.51, 0.77], "volume_per_cation_site_A3": 23.67, "density_g_per_cm3": 5.655, "by_element": {"Zn": {"coordination": 4.0, "bond_A": 1.969, "bader_charge_e": 1.28, "born_charge_11_33_e": [2.07, 2.11], "shift_against_O_pm_per_MV_per_cm": 0.46}, "Y": {"coordination": 4.6, "bond_A": 2.211, "bader_charge_e": 2.21, "born_charge_11_33_e": [3.69, 3.84], "shift_against_O_pm_per_MV_per_cm": 0.56}, "O": {"coordination": 3.8, "bond_A": 1.981, "bader_charge_e": -1.3, "born_charge_11_33_e": [-2.12, -2.17]}}, "largest_shear_stress_that_the_held_shape_leaves_GPa": 1.3, "vacancies'_and_guest_anions'_sites": [{"what": "cation vacancy", "bonded_sites": ["O", "O", "O", "O"], "nearest_dopant_A": 3.2, "nearest_vacancy_A": 3.2}, {"what": "cation vacancy", "bonded_sites": ["O", "O", "O", "O"], "nearest_dopant_A": 3.2, "nearest_vacancy_A": 3.2}], "effective_polar_frequency_11_33_per_cm": [290, 310], "ions'_part_of_the_permittivity_33": {"linear": 7.98, "between fields of ±1 MV/cm": 8.01}}}}, "changes": {"from": "ZnO, stress-free", "the wurtzite phase's static permittivity along c": {"r²SCAN+rVV10": 2.76, "r²SCAN": 2.86, "PBEsol": 2.28, "LDA": 1.93, "HSE06": 3.91, "methods_agree_on_the_sign": "yes"}, "the wurtzite phase's e33, in C/m²": {"r²SCAN": -0.31, "PBEsol": -0.22, "LDA": -0.19, "HSE06": -1.1, "methods_agree_on_the_sign": "yes"}, "the wurtzite phase's d33 with its plane clamped, in pm/V": {"r²SCAN": -0.59, "PBEsol": -0.08, "LDA": 0.29, "HSE06": -4.9, "methods_agree_on_the_sign": "no"}, "the wurtzite phase's thickness coupling kt², in %": {"r²SCAN": -3.6, "PBEsol": -2.1, "LDA": -1.7, "HSE06": -7.1, "methods_agree_on_the_sign": "yes"}, "the wurtzite phase's C33, in GPa": {"r²SCAN": -36, "PBEsol": -35, "LDA": -44, "HSE06": -67, "methods_agree_on_the_sign": "yes"}}, "r²SCAN+rVV10_structure_of_the_wurtzite_phase": {"cell_A": [[9.696, 0.0, 0.0], [0.0, 11.196, 0.0], [0.0, 0.0, 10.467]], "fractional_positions": {"Zn": "0.0019 0.0054 0.9967; 0.1684 0.2497 0.9952; 0.9958 0.1719 0.2497; 0.1436 0.4138 0.2444; 0.0187 0.9933 0.4944; 0.1668 0.2383 0.4983; 0.0029 0.1688 0.7471; 0.1560 0.4143 0.7550; 0.9952 0.5069 0.9984; 0.1624 0.7565 0.9943; 0.9930 0.6722 0.2547; 0.1657 0.9248 0.2457; 0.9798 0.4933 0.4978; 0.0206 0.6706 0.7432; 0.1676 0.9163 0.7472; 0.3346 0.0068 0.9897; 0.4996 0.2462 0.0122; 0.3253 0.1707 0.2568; 0.4933 0.4194 0.2569; 0.4992 0.2384 0.4933; 0.3327 0.1510 0.7352; 0.3236 0.5042 0.0205; 0.5072 0.7550 0.9851; 0.3193 0.6861 0.2310; 0.4945 0.9397 0.2326; 0.3380 0.6746 0.7629; 0.5166 0.9197 0.7552; 0.6749 0.0067 0.9973; 0.8332 0.2556 0.0009; 0.6694 0.1711 0.2537; 0.8195 0.4257 0.2493; 0.6798 0.9881 0.4932; 0.8349 0.2418 0.5021; 0.6757 0.1603 0.7471; 0.8376 0.4204 0.7586; 0.6654 0.5177 0.0171; 0.8300 0.7504 0.9985; 0.8398 0.9223 0.2461; 0.6651 0.4906 0.5054; 0.8874 0.7470 0.5050; 0.6749 0.6786 0.7065; 0.8459 0.9190 0.7500", "Y": "0.3548 0.8508 0.5194; 0.4933 0.4106 0.7630; 0.3001 0.5290 0.4826; 0.6274 0.7082 0.3109", "O": "0.9996 0.0084 0.1830; 0.1624 0.2517 0.1821; 0.9977 0.1609 0.4373; 0.1424 0.4023 0.4322; 0.0081 0.0049 0.6847; 0.1726 0.2513 0.6895; 0.9980 0.1724 0.9355; 0.1651 0.4207 0.9426; 0.9862 0.5059 0.1853; 0.1502 0.7591 0.1797; 0.0339 0.6479 0.4349; 0.1775 0.9176 0.4262; 0.9990 0.5012 0.6882; 0.1861 0.7537 0.6785; 0.0000 0.6703 0.9333; 0.1677 0.9224 0.9341; 0.3270 0.0130 0.1762; 0.4989 0.2539 0.1978; 0.3329 0.1695 0.4377; 0.4891 0.4181 0.4531; 0.3432 0.9865 0.6864; 0.5044 0.2353 0.6845; 0.3372 0.1749 0.9278; 0.4964 0.4217 0.9686; 0.3183 0.5053 0.2107; 0.4799 0.7722 0.1657; 0.3936 0.6832 0.4052; 0.5423 0.8928 0.4069; 0.3191 0.5080 0.6910; 0.4953 0.7566 0.6880; 0.3317 0.6657 0.9472; 0.5060 0.9268 0.9388; 0.6740 0.0090 0.1837; 0.8303 0.2587 0.1886; 0.6696 0.1591 0.4408; 0.8223 0.4048 0.4366; 0.6790 0.9974 0.6830; 0.8360 0.2546 0.6914; 0.6660 0.1743 0.9359; 0.8243 0.4238 0.9462; 0.6510 0.5200 0.2080; 0.8213 0.7535 0.1924; 0.7107 0.6562 0.4906; 0.8508 0.9081 0.4345; 0.6703 0.4986 0.6961; 0.8554 0.7562 0.6917; 0.6681 0.6694 0.9244; 0.8372 0.9191 0.9383"}}, "notes_on_the_results": {"doubts": ["In r²SCAN+rVV10 the wurtzite cell would deform if it were wholly free, so its permittivity is only that of a held cell.", "The wurtzite phase's softest strain has a modulus of 27 GPa in r²SCAN, 28 GPa in PBEsol, 15 GPa in LDA and 34 GPa in HSE06, so the constants d that involve it are uncertain.", "The methods disagree widely on the wurtzite phase's d33 with its plane clamped, in pm/V: from 0.4 to 5.8."]}, "run_times": ["one phase's search with PET-MAD, and its r²SCAN+rVV10 relaxations in our DFT code, 2 runs (94 atoms): 588 to 923 s each on 8 vCPUs (AMD EPYC, Intel Xeon).", "r²SCAN+rVV10 relaxations and responses to fields and strains, for 1 phase, in our DFT code (94 atoms): 4,645 s on 16 vCPUs (Intel Xeon).", "the phases relaxed again in r²SCAN, in our DFT code, with steps from PET-MAD (94 atoms): 59 s on 8 vCPUs (AMD EPYC).", "r²SCAN relaxations and responses to fields and strains, for 1 phase, in our DFT code (94 atoms): 5,126 s on 16 vCPUs (AMD EPYC).", "the phases relaxed again in PBEsol, in our DFT code, with steps from PET-MAD (94 atoms): 48 s on 8 vCPUs (Intel Xeon).", "PBEsol relaxations and responses to fields and strains, for 1 phase, in our DFT code (94 atoms): 7,778 s on 16 vCPUs (Intel Xeon).", "the phases relaxed again in LDA, in our DFT code, with steps from PET-MAD (94 atoms): 31 s on 8 vCPUs (AMD EPYC).", "LDA relaxations and responses to fields and strains, for 1 phase, in our DFT code (94 atoms): 2,192 s on 16 vCPUs (AMD EPYC).", "HSE06 relaxations and responses to fields and strains, for 1 phase, in our DFT code (94 atoms): 9,734 s on 16 vCPUs (AMD EPYC)."]}